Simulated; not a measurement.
{"material": "amorphous Ge₃₂Sb₉Si₉Se₃₂S₁₈", "family": "chalcogenide glasses", "design": {"Ge": 32, "As": 0, "Sb": 9, "Si": 9, "Ga": 0, "chalcogens": {"Se": 64, "S": 36}}, "nominal_atomic_percent": {"Ge": 32, "Sb": 9, "Si": 9, "Se": 32.0, "S": 18.0}, "method": "A learned potential (a NEP fitted to r²SCAN-D3) cooled 16 melts of about 400 atoms from 1400 K at 0.5 K/ps in LAMMPS. The melts were cooled under 0.1 GPa, which was then released. The densities and neighbours are the potential's, at 300 K, over the 16 that stayed amorphous. The mean coordination counts an atom's neighbours, which lie within 1.18 times the sum of the covalent radii. The neighbours are counted in the same way. The rest are means over small cells, which the potential quenched faster. r²SCAN-D3 in the DFT code relaxed the atoms without spin, in a cell whose volume the potential had set, and HSE06 was run on the result. A gap lies between a cell's highest filled and lowest empty levels at Γ. The gap without tail states leaves about four orbitals per hundred atoms out of each band. The formation energy is from the elements' crystals, with no correction. The quench is many orders of magnitude faster than any real melt's, and the glass has no hydrogen or pores, so a deposited film may be denser or lighter. This composition may crystallise or unmix when it is really melted. In tests r²SCAN-D3 lowered the potential's resting cells by 20 to 75 meV/atom, so the potential's structures are approximate.", "check_against_measurements": {"summary": "This method's density was compared with 44 bulk chalcogenide glasses. It was 5% low on average and 12% low at worst, and a change between any two was off by 4.4% (root mean square). Between like glasses of one series it did no better than keeping the volume of an atom constant. The error follows the composition, for a reason that is unchecked. Ge–As–Se glasses with at most 25% Ge and at least 60% Se were 6 to 10% too light and GeS₂ 12%, while selenides with 33 to 40% Ge were within 2%, glasses with Ga within about 3%, and tellurides 0 to 5% too light. The number density is the same quantity over the known mean mass, so it has the same errors. No deposited film was compared, and nor was any gap, formation energy or coordination number.", "properties": {"density": {"bar": "met", "least_change_taken_as_resolved": "13%"}, "number density": {"bar": "met", "least_change_taken_as_resolved": "13%"}}}, "density_g_per_cm3": {"mean": 4.059, "standard_error": 0.009}, "atoms_per_nm3": {"mean": 36.065, "standard_error": 0.081}, "mean_coordination": {"mean": 2.943, "standard_error": 0.006}, "formation_energy_ev_per_atom": {"mean": -0.202, "standard_error": 0.005}, "r2scan_gap_ev": {"mean": 0.676, "standard_error": 0.105}, "r2scan_gap_without_tail_states_ev": {"mean": 1.496, "standard_error": 0.047}, "hse06_gap_ev": {"mean": 0.988, "standard_error": 0.121}, "hse06_gap_without_tail_states_ev": {"mean": 1.884, "standard_error": 0.052}, "each_glass_density_g_per_cm3": [4.071, 4.075, 4.06, 4.071, 4.048, 4.096, 4.081, 4.012, 4.058, 4.024, 4.131, 4.025, 4.042, 4.013, 4.014, 4.116], "neighbours": {"Ge": {"Ge": {"number": 1.232, "distance_angstrom": 2.533}, "Sb": {"number": 0.399, "distance_angstrom": 2.734}, "Si": {"number": 0.005, "distance_angstrom": 2.441}, "S": {"number": 0.521, "distance_angstrom": 2.351}, "Se": {"number": 1.528, "distance_angstrom": 2.483}}, "Sb": {"Ge": {"number": 1.42, "distance_angstrom": 2.734}, "Sb": {"number": 0.806, "distance_angstrom": 2.943}, "Si": {"number": 0.003, "distance_angstrom": 2.689}, "S": {"number": 0.2, "distance_angstrom": 2.52}, "Se": {"number": 0.851, "distance_angstrom": 2.693}}, "Si": {"Ge": {"number": 0.019, "distance_angstrom": 2.441}, "Sb": {"number": 0.003, "distance_angstrom": 2.689}, "Si": {"number": 0.014, "distance_angstrom": 2.514}, "S": {"number": 2.167, "distance_angstrom": 2.134}, "Se": {"number": 1.807, "distance_angstrom": 2.294}}, "S": {"Ge": {"number": 0.925, "distance_angstrom": 2.351}, "Sb": {"number": 0.1, "distance_angstrom": 2.52}, "Si": {"number": 1.083, "distance_angstrom": 2.134}}, "Se": {"Ge": {"number": 1.528, "distance_angstrom": 2.483}, "Sb": {"number": 0.239, "distance_angstrom": 2.693}, "Si": {"number": 0.508, "distance_angstrom": 2.294}}}, "small_cells": {"asked": 6, "relaxed": 6, "with_hse06": 6, "whose_relaxation_ended_early": 0, "with_crystalline_order": 0}, "run_times": ["a learned potential's quench at 0.5 K/ps in LAMMPS, 4 melts to a run, 4 runs (400 atoms): 5,966 to 8,930 s each on 4 vCPUs (AMD EPYC, Intel Xeon).", "a learned potential's quench of 6 small cells in LAMMPS (82 atoms): 344 s on 4 vCPUs (AMD EPYC).", "r²SCAN-D3 relaxation, 6 runs (77 to 82 atoms): 144 to 432 s each on 16 vCPUs (AMD EPYC, Intel Xeon).", "r²SCAN-D3 single point, 6 runs (77 to 82 atoms): 9 to 23 s each on 16 vCPUs (AMD EPYC).", "HSE06 single point, 6 runs (77 to 82 atoms): 21 to 41 s each on 16 vCPUs (AMD EPYC, Intel Xeon)."]}